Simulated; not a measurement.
{"formula": "NiFe2(PO4)2", "space_group": "P2_1", "property": "orbital make-up of the electronic states", "method": {"name": "r²SCAN+U (U = 2.4 eV on Ni and 2.5 eV on Fe), with Löwdin's projections of the states", "program": "our DFT code", "known_error": "In our tests on eleven compounds of Cr to Ni, VASP's U, which acts on other orbitals than our DFT code's, gave the d states 1 to 9 points more of the valence edge, in one made the lowest empty state another band's, and moved the d states' centre up by up to 0.4 eV and the anion's p down by up to 0.6 in the five where those were compared, while another choice of orbitals often changes a share by 10 to 60% of itself."}, "notes": ["Our DFT code projects the states on free atoms' orbitals, made orthogonal by Löwdin's method, and our own script averages over energy, so counts and shares are approximate.", "A shell's centre is the mean energy of the middle 80% of its filled states, over all its element's atoms, and its marks are the means around their 10% and 90% points. Its count includes its share of the bonds, so a formally empty shell has one too.", "What a shell has below the lowest energy that is counted, as in the 2s bands of N, O and F, is left out, so its count can be short.", "Energies are from the valence-band top, and states are counted down to −12 eV. A shell may have gaps between its marks, so its centre is a mean and needn't be a level. Weight in a distant band can pull a mark far out, and the centre too.", "The U lowers the filled states of the shell that it acts on and raises the empty ones, so these figures depend on its size.", "The shares of the highest filled and the lowest empty state are means over any states that are degenerate with them. Those within 0.3 eV can differ, since a flatter band nearby can outweigh that state.", "The rest of the states lies in shells that aren't named, such as most elements' outer s, or in no orbital, as between the atoms. Most metals' empty p shells aren't projected on, so their neighbours' counts and shares take in part of that weight.", "The remaining notes are on the crystal's structure and ground state.", "In our tests on oxides, the gap in r²SCAN with a U missed measured ones by 0.5 eV on average, and was about as often too wide as too narrow.", "r²SCAN+U can choose the wrong magnetic order, or give one to a crystal that really has none."], "caution": "The crystal's structure or ground state is in some doubt; see the notes after the results.", "structure": {"cell": {"a": 5.957, "b": 4.794, "c": 10.302, "beta": 91.1}, "sites": [["Ni", "2a", 0.2413, 0, 0.0258], ["Fe", "2a", 0.2364, 0.5227, 0.5301], ["Fe", "2a", 0.4958, 0.0068, 0.7542], ["P", "2a", 0.2495, 0.437, 0.8534], ["P", "2a", 0.2611, 0.074, 0.3445], ["O", "2a", 0.0536, 0.3186, 0.9308], ["O", "2a", 0.0676, 0.1867, 0.4259], ["O", "2a", 0.2504, 0.3258, 0.7134], ["O", "2a", 0.257, 0.1873, 0.2047], ["O", "2a", 0.2669, 0.7562, 0.8574], ["O", "2a", 0.2781, 0.7557, 0.3491], ["O", "2a", 0.4603, 0.2881, 0.9194], ["O", "2a", 0.4719, 0.2206, 0.4095]], "relaxed_in": "r²SCAN+U (U = 2.4 eV on Ni and 2.5 eV on Fe)", "starting_structure": "a calculated one from the Materials Project"}, "values": {"filled_shells": {"Ni 3d": {"electrons_per_atom": 8.2, "centre_eV": -3.87, "lower_mark_eV": -6.4, "upper_mark_eV": -2.2}, "Fe 3d": {"electrons_per_atom": 6.2, "centre_eV": -3.29, "lower_mark_eV": -6.2, "upper_mark_eV": -0.3}, "P 3p": {"electrons_per_atom": 1.0, "centre_eV": -6.94, "lower_mark_eV": -8.0, "upper_mark_eV": -3.9}, "O 2p": {"electrons_per_atom": 5.1, "centre_eV": -4.76, "lower_mark_eV": -8.1, "upper_mark_eV": -2.1}}, "shares_within_0.3_eV_of_the_valence_band_top_percent": {"Fe 3d": 92, "O 2p": 6, "the rest": 2}, "shares_within_0.3_eV_of_the_conduction_band_bottom_percent": {"Ni 3d": 86, "O 2p": 8, "Fe 3d": 2, "P 3p": 1, "the rest": 4}, "shares_of_the_highest_filled_state_percent": {"Fe 3d": 90, "O 2p": 8, "the rest": 1}, "shares_of_the_lowest_empty_state_percent": {"Ni 3d": 88, "O 2p": 6, "P 3p": 1, "the rest": 4}}, "ground_state": {"method": "r²SCAN+U", "program": "our DFT code", "energy_above_hull_meV_per_atom": 15, "magnetic_order": "antiferromagnetic"}, "notes_on_the_results": {"notes": ["The remaining notes are on the crystal's structure and ground state.", "The crystal lies 15 meV per atom above another structure of this formula, one from the Materials Project in space group P2_1/c.", "The electrons with a U may settle in several states, and this is the lowest that a search found in this cell."]}, "run_times": {"this_property": ["Our DFT code, r²SCAN+U single point with density of states (26 atoms, 90 k-points, 720-point k-mesh for the density of states, spin-polarised): 6.6 min on 16 vCPUs (AMD EPYC)."]}}